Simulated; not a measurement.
{"formula": "La8IrAg2", "space_group": "C2/m", "property": "optical response and colour of a metal", "method": {"name": "r²SCAN", "program": "dft", "known_error": "In our tests on 21 metals, its reflectance near 633 nm missed the measured one by 4 percentage points in the median, but by 19 to 28 in copper, TiN and AuAl₂, and in an earlier test by 38 in VN."}, "notes": ["The spectrum is that of independent particles, without local fields or spin–orbit coupling. The free electrons' damping isn't calculated, but taken as 0.1 eV. The transitions between bands are smeared by 0.1 eV, and their lifetimes, which would smooth peaks and dips, are left out.", "A reflectance is a flat surface's at normal incidence, and the colour is that of its mirror reflection in daylight. They and ε are means over polarisations. The film is free-standing and has that mean ε, and the sunlight is AM1.5G. The sphere is far smaller than the wavelength, and a value for a range is a mean over photon energy.", "r²SCAN misplaces the f levels of La, so the transitions from or to them are unreliable.", "The lowest plasmon is taken as the first energy at which ε₁ rises through zero with an ε₂ under 2, or under 5 if that zero is sharp. The strongest peak of energy loss can lie far higher. Over 8 eV ε₁ often grazes zero, so the plasmon can be many eV wide, and another zero could have counted. Its energy hasn't been tested against measurement."], "values": {"unscreened_plasma_energy_of_free_electrons_eV": 2.22, "least_unscreened_plasma_energy_over_polarisations_eV": 2.05, "polarisation_of_plasmon_and_onset": "in the direction in which the crystal conducts best", "lowest_plasmon_eV": 11.13, "interband_onset_eV": null, "reflectance_percent": {"450 nm": 58, "550 nm": 65, "633 nm": 67, "650 nm": 67}, "permittivity_at_633_nm": {"ε1": -11, "ε2": 22}, "interband_ε2": {"0.5 eV": 84, "0.75 eV": 64, "1 eV": 49, "1.25 eV": 42, "1.5 eV": 36, "2 eV": 21, "3 eV": 9.2, "5 eV": 5.0}, "plasmonic_quality_−ε1/ε2_at_633_nm": 0.52, "colour_CIELAB": {"L*": 84, "a*": -1, "b*": 6, "C*": 6}, "sunlight_absorbed_by_an_opaque_piece_percent": 35, "daylight_through_a_10_nm_film_percent": 24, "width_of_hyperbolic_range_eV": 0.0, "absorption_of_a_small_sphere_in_water_um2_per_um3": {"400 to 700 nm": 19, "700 to 1350 nm": 3.7}, "mean_interband_ε2_from_800_to_2500_nm": 53}, "structure": {"cell": {"a": 19.031, "b": 5.449, "c": 7.017, "beta": 110.53}, "sites": [["La", "4i", 0.0885, 0, 0.443], ["La", "4i", 0.1634, 0, 0.0092], ["La", "4i", 0.2944, 0, 0.6689], ["La", "4i", 0.4794, 0, 0.1952], ["Ir", "2a", 0, 0, 0], ["Ag", "4i", 0.332, 0, 0.2711]], "relaxed_in": "r²SCAN", "starting_structure": "a calculated one from the Alexandria database"}, "ground_state": {"method": "r²SCAN", "program": "dft", "energy_above_hull_meV_per_atom": 49, "magnetic_order": "none"}, "notes_on_the_results": {"notes": ["The free electrons' plasma energy is 2.22 eV (2.5 at 11° from c, 2.0 along b and 2.0 at 31° from a). The plasmon is given for light polarised in the direction in which the crystal conducts best. With the transitions between bands, the lowest plasmon lies at 11.13 eV, where that polarisation's ε₁ rises through zero and ε₂, with the free electrons' part, is 0.61.", "For light polarised in the direction in which the crystal conducts best, the ε₂ of the transitions between bands is already over 1 at 0.3 eV, the lowest energy that is looked at, so no onset is given. A clear window, in which it stays under 1 just above the plasmon, is looked for only where the plasmon lies under 5 eV.", "At 633 nm, depending on the polarisation, the reflectance runs from 64 to 68%, a contrast of 4 points.", "The absorption of a small sphere of it in water has no strong, clear peak between 0.5 and 5 eV, but rises to 105 μm² per μm³ by 5 eV. The sphere's plasmon needs ε₁ near −3.5 and a small ε₂.", "From 0.3 eV, the lowest energy that is looked at, to 1.39 eV, ε₁ is negative for one polarisation and positive for another. But to count as hyperbolic it has to be larger in size than ε₂ in both, and no such range is 0.05 eV wide. Within that stretch it comes nearest at 0.40 eV, where ε is −22 + 106i at 5° from c and 20 + 92i along b."]}, "run_times": {"this_property": ["r²SCAN single point with independent-particle optics (11 atoms, 200 k-points, 100-point k-mesh for the optics, 266 bands, k·p interpolation between the k-points): 50 s on 16 vCPUs (AMD EPYC)."]}}